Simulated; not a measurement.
{"formula": "K3AgAu2Cl9", "space_group": "P-3m1", "property": "orbital make-up of the electronic states", "method": {"name": "r²SCAN+rVV10, with Löwdin's projections of the states", "program": "our DFT code", "known_error": "In our tests on 61 crystals, our DFT code and VASP agreed within 0.05 eV on a centre and 1 point on a share nine times in ten, but another choice of orbitals often changes a share by 10 to 60% of itself, and typically moves a centre by 0.1 eV, or by 0.3 for an early metal's d and 0.7 for a metal's p."}, "notes": ["Our DFT code projects the states on free atoms' orbitals, made orthogonal by Löwdin's method, and our own script averages over energy, so counts and shares are approximate.", "A shell's centre is the mean energy of the middle 80% of its filled states, over all its element's atoms, and its marks are the means around their 10% and 90% points. Its count includes its share of the bonds, so a formally empty shell has one too.", "Energies are from the Fermi level, and states are counted down to −12 eV, or −17 for K 3p and Cl 3p. A shell may have gaps between its marks, so its centre is a mean and needn't be a level. Weight in a distant band can pull a mark far out, and the centre too.", "Densities of states are of both spins, and are converged to about 5%, except beside narrow peaks and in dips. Those at the Fermi level are averaged over about 0.1 eV, so beside a steep edge they take in its tail.", "The empty d shell of K isn't projected on, though those of Ca, Sr and Ba are. So the other atoms' figures take in part of that weight, and can read up to about a fifth higher than they would beside one of those three.", "The rest of the states lies in shells that aren't named, such as most elements' outer s, or in no orbital, as between the atoms. Most metals' empty p shells aren't projected on, so their neighbours' counts and shares take in part of that weight.", "These states are calculated without spin–orbit coupling, which would split Au 5d."], "caution": "The crystal's structure or ground state is in some doubt; see the notes after the results.", "structure": {"cell": {"a": 7.123, "c": 8.723}, "sites": [["K", "1a", 0, 0, 0], ["K", "2d", "1/3", "2/3", 0.3463], ["Ag", "1b", 0, 0, 0.5], ["Au", "2d", "1/3", "2/3", 0.8361], ["Cl", "3e", 0.5, 0, 0], ["Cl", "6i", 0.1672, 0.8328, 0.6718]], "relaxed_in": "r²SCAN+rVV10", "starting_structure": "a calculated one from the Alexandria database"}, "values": {"filled_shells": {"K 3p": {"electrons_per_atom": 6.0, "centre_eV": -13.25, "lower_mark_eV": -13.3, "upper_mark_eV": -13.2}, "Ag 4d": {"electrons_per_atom": 9.6, "centre_eV": -3.47, "lower_mark_eV": -5.2, "upper_mark_eV": -1.8}, "Au 5d": {"electrons_per_atom": 9.3, "centre_eV": -3.95, "lower_mark_eV": -6.0, "upper_mark_eV": -1.6}, "Cl 3p": {"electrons_per_atom": 5.5, "centre_eV": -3.07, "lower_mark_eV": -5.6, "upper_mark_eV": -1.7}}, "states_at_the_fermi_level_per_eV_per_atom": 0.15, "mean_states_per_eV_per_atom_in_ranges_from_the_fermi_level": {"−1.5 to 0 eV": 0.21, "−0.3 to 0 eV": 0.18, "0 to 0.3 eV": 0.14, "0 to 1.5 eV": 0.13}, "shares_at_the_fermi_level_percent": {"Cl 3p": 54, "Au 5d": 30, "Ag 4d": 9, "the rest": 6}, "states_at_the_fermi_level_per_eV_per_atom_of_its_element": {"Ag 4d": 0.21, "Au 5d": 0.34, "Cl 3p": 0.14}}, "ground_state": {"method": "r²SCAN+rVV10", "program": "our DFT code", "energy_above_hull_meV_per_atom": 42, "magnetic_order": "none"}, "notes_on_the_results": {"notes": ["Within 1.5 eV of the Fermi level the density of states, per eV and atom and averaged over about 0.1 eV, is highest (0.30) at −1.20 eV. It stays above half of that from −1.43 to −0.08 eV. Unaveraged, it is under 0.002, as in a gap or a very light band, from about +1.17 to +1.67 eV.", "The remaining notes are on the crystal's structure and ground state.", "In our runs, under 1% of the halogen-rich crystals that began from a measured structure were metals without moments. So the real crystal may distort, split its valences or take moments, and have a gap, though HSE06 seldom opened one in such a metal's own structure."]}, "run_times": {"this_property": ["Our DFT code, r²SCAN+rVV10 single point with density of states (15 atoms, 144 k-points, 968-point k-mesh for the density of states): 46 s on 16 vCPUs (Intel Xeon)."]}}